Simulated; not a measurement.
{"formula": "Cd2SeS", "space_group": "P-4m2", "property": "refractive index and optical absorption", "method": {"name": "r²SCAN+rVV10 by independent particles, moved to HSE06's gap, without excitons, local fields, phonons or spin–orbit coupling", "program": "dft", "known_error": "In our tests on 54 crystals with direct gaps over 1.2 eV, it missed the refractive index measured below the gap by 3% on average, while Abbe numbers were about a quarter too high, and absorption near the edge was often only half the measured."}, "notes": ["The onsets share the error of HSE06's gap. In our tests on 150 semiconductors to which it gave 1 to 4 eV, HSE06 missed the measured gap by 0.3 eV on average, and was up to about 1 eV too narrow in ionic ones.", "The remaining notes are on the crystal's structure and ground state.", "The gap in r²SCAN+rVV10 is typically 20 to 30% too narrow, by our tests."], "caution": "Some of these results are doubtful; see the notes after them.", "values": {"refractive_index_at_long_wavelengths": 2.39, "electronic_permittivity": 5.73, "refractive_index_at_589_nm": 2.63, "refractive_index_at_589_nm_by_polarisation": {"across c": 2.62, "along c": 2.65}, "birefringence_at_long_wavelengths": 0.001, "birefringence_at_589_nm": 0.025, "abbe_number": null, "onset_of_direct_absorption_at_1_per_μm_eV": 1.79, "onset_above_band_gap_eV": 0.03, "onset_of_direct_absorption_at_10_per_μm_eV": 3.11, "direct_absorption_at_589_nm_per_μm": 4.5, "efficiency_of_an_ideal_solar_cell_0.5_μm_thick_by_direct_absorption_percent": 26.4}, "measured": ["Measured on Cd2SeS (alloy, P63mc): refractive index 2.35 (film, transmission)."], "structure": {"cell": {"a": 4.226, "c": 5.973}, "sites": [["Cd", "2g", 0, 0.5, 0.2621], ["Se", "1a", 0, 0, 0], ["S", "1c", 0.5, 0.5, 0.5]], "relaxed_in": "r²SCAN+rVV10", "starting_structure": "a calculated one from the Open Quantum Materials Database"}, "ground_state": {"method": "r²SCAN+rVV10", "program": "dft", "energy_above_hull_meV_per_atom": 7, "magnetic_order": "none"}, "notes_on_the_results": {"notes": ["Every transition is moved up by 0.55 eV, which makes the least direct gap 1.76 eV, as in HSE06. That is also its band gap.", "The transition across r²SCAN+rVV10's least direct gap, at Γ, is allowed: its Kane energy 2|p|²/m is 5.93 eV, as a mean over polarisations (8.9 across c and 0.00 along c). That is summed over the 2 transitions within about 0.03 eV of the lowest. Another strong transition lies only 0.05 eV higher, and isn't counted.", "The polarisations' onsets lie close together: their spread, from where one reaches 1 per μm to where all do, is 0.05 eV.", "Up to 9 eV, the mean ε₂, smoothed, has peaks of 9.1 at 6.5 eV and 7.7 at 8.3 eV.", "Light of 589 nm lies above the direct gap, so the index there is the real part of a complex one, which we haven't tested and which can change fast with the wavelength. The mean index doesn't rise from 656 nm to 486, where it is 2.67 and 2.60, so it has no Abbe number.", "Sunlight (AM1.5G) offers 20.8 mA/cm² above the band gap of 1.76 eV, of which a film 500 nm thick on a mirror, with no reflection at its front, absorbs 19.7. With only the radiative loss of a perfect absorber with that gap, a film's efficiency would be 26.4%.", "Spin–orbit coupling, which is left out, narrows the band gap by 0.07 eV, and may move the onsets by as much."]}, "run_times": {"this_property": ["HSE06 single point with band energies (4 atoms, 245 k-points, bands at 1 k-point): 26 s on 16 vCPUs (AMD EPYC).", "r²SCAN+rVV10 single point with independent-particle optics, 2 runs (4 atoms, 150 k-points): 10 s (1 k-point for the optics, 7 empty bands) and 41 s (20 empty bands) on 4 vCPUs (AMD EPYC).", "Together these used 10 vCPU-minutes."]}}